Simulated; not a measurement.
{"formula": "CsAg5Te3", "space_group": "P4_2/mnm", "property": "band gap", "method": {"name": "HSE06, without phonons or spin–orbit coupling", "program": "dft", "known_error": "In our tests on 80 compounds of Cu or Ag, HSE06 missed the measured gap by 0.35 eV on average, and was usually too narrow."}, "notes": ["Spin–orbit coupling, which is left out, may narrow or close this gap.", "In our tests on 257 tellurides, it took 0.2 eV off the gap in the median, and up to 0.6.", "The remaining notes are on the crystal's structure and ground state.", "The ground state's band edges weren't searched for again with spin–orbit coupling, so its gap with that may be too wide. The ground state's two gaps alone don't show whether spin–orbit coupling has inverted the bands."], "structure": {"cell": {"a": 14.619, "c": 4.547}, "sites": [["Cs", "4f", 0.1114, 0.1114, 0], ["Ag", "4g", 0.1802, 0.8198, 0], ["Ag", "8i", 0.0143, 0.3977, 0], ["Ag", "8i", 0.211, 0.415, 0], ["Te", "4f", 0.3998, 0.3998, 0], ["Te", "8i", 0.1765, 0.6146, 0]], "relaxed_in": "r²SCAN+rVV10", "starting_structure": "a measured one from the Crystallography Open Database"}, "values": {"band_gap_eV": 0.52, "gap_type": "direct", "valence_top_at": "Γ", "conduction_bottom_at": "Γ", "least_direct_gap_eV": 0.52, "band_gap_with_spin_orbit_eV": null}, "ground_state": {"method": "r²SCAN+rVV10", "program": "dft", "energy_above_hull_meV_per_atom": 0, "band_gap_eV": 0.17, "band_gap_with_spin_orbit_eV": 0.08, "magnetic_order": "none"}, "notes_on_the_results": {"notes": ["HSE06 with spin–orbit coupling gave no result. By the plan of the DFT code, the quick way to the hybrid's levels with spin–orbit coupling needs more memory than this cell's run had here, and no run with more gave a result. Another build or program may need far less."]}, "run_times": {"this_property": ["HSE06 single point with band energies, 3 runs (36 atoms): from 48 s (6 k-points, bands at 2 k-points) to 1.9 min (10 k-points, bands at 5 k-points) on 32 vCPUs, summing to 4.5 min.", "HSE06 single point, 2 runs (36 atoms): 5.2 min (10 k-points) and 5.3 min (6 k-points) on 32 vCPUs.", "HSE06 single point (36 atoms, 10 k-points): 64 s on 32 vCPUs (Intel Xeon).", "HSE06+SOC single point (36 atoms, 10 k-points): 5.5 min on 32 vCPUs (AMD EPYC).", "The DFT code, check of an input that wasn't run, unfinished: 28 s on 32 vCPUs (Intel Xeon).", "r²SCAN single point (36 atoms, 12 k-points): 41 s on 4 vCPUs (AMD EPYC).", "r²SCAN single point (36 atoms, 40 k-points): 25 s on 16 vCPUs (AMD EPYC).", "r²SCAN single point with band energies, 2 runs (36 atoms, 32 k-points): 27 s (bands at 3 k-points) and 40 s (bands at 33 k-points) on 16 vCPUs.", "r²SCAN+SOC single point with band energies (36 atoms, 16 k-points, with a search for the band edges over many further k-points): 68 s on 16 vCPUs (AMD EPYC).", "Together these used 12 vCPU-hours.", "Of these, the runs added for a study of the band edges with spin–orbit coupling (methods run: r²SCAN, r²SCAN+SOC) used 45 vCPU-minutes.", "A calculation may also rest on runs that weren't added for it."]}}